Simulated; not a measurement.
{"formula": "C10H11NO3S", "space_group": "P-1", "property": "band gap", "method": {"name": "HSE06, without phonons or spin–orbit coupling, but for the values that name the coupling", "program": "dft", "known_error": "In our tests on crystals of molecules or rare-gas atoms, HSE06's gap was 2 to 4.6 eV narrower than our G₀W₀'s and 3.8 narrower than one measured band gap, though 0.3 above one edge of absorption."}, "notes": ["HSE06's band edges were sought on its k-mesh, at points where the ground state's bands lie at or near their edges, and where its own levels pointed to a narrower gap. So a place that symmetry doesn't fix is usually taken from those bands, and is only rough.", "Coordinates of k are in the reciprocal axes of the conventional cell."], "values": {"band_gap_eV": 4.5, "gap_type": "indirect, but nearly direct", "valence_top_at": "zone-boundary point k = (0, 0, 0.5)", "conduction_bottom_at": "near k = (0.4, 0.27, −0.2)", "least_direct_gap_eV": 4.52, "least_direct_gap_at": "zone-boundary point k = (0, 0, 0.5)", "band_gap_with_spin_orbit_eV": 4.5}, "structure": {"cell": {"a": 8.093, "b": 8.515, "c": 8.666, "alpha": 99.41, "beta": 108.05, "gamma": 115.44}, "sites": [["C", "2i", -0.0159, 0.3832, 0.1534], ["C", "2i", 0.0816, 0.8381, 0.1055], ["C", "2i", 0.0946, 0.7868, 0.5185], ["C", "2i", 0.1474, 0.7492, 1.0111], ["C", "2i", 0.1188, 0.2086, 0.9704], ["C", "2i", 0.1853, 0.4284, 0.2314], ["C", "2i", 0.2284, 0.1359, 0.9041], ["C", "2i", 0.2487, 0.9591, 0.6743], ["C", "2i", 0.2475, 0.3383, 0.1361], ["C", "2i", 0.3796, 0.116, 0.6281], ["H", "2i", -0.0003, 0.6746, 0.552], ["H", "2i", -0.0029, 0.8153, 0.4235], ["H", "2i", 0.0725, 0.5489, 0.7784], ["H", "2i", 0.1845, 0.9432, 0.2324], ["H", "2i", 0.1752, 0.741, 0.4604], ["H", "2i", 0.3037, 0.7842, 0.0638], ["H", "2i", 0.2868, 0.5277, 0.3614], ["H", "2i", 0.2863, 0.1392, 0.5236], ["H", "2i", 0.3403, 0.931, 0.7754], ["H", "2i", 0.4761, 0.0802, 0.585], ["H", "2i", 0.4754, 0.2445, 0.7384], ["O", "2i", 0.1318, 0.0171, 0.7467], ["O", "2i", 0.3575, 0.4751, 0.7889], ["O", "2i", 0.4785, 0.7235, 0.6703], ["N", "2i", 0.4149, 0.1947, 0.0065], ["S", "2i", 0.4826, 0.348, 0.1909]], "relaxed_in": "r²SCAN+rVV10", "starting_structure": "a measured one from the Crystallography Open Database"}, "ground_state": {"method": "r²SCAN+rVV10", "program": "dft", "energy_above_hull_meV_per_atom": 227, "band_gap_eV": 3.69, "magnetic_order": "none"}, "notes_on_the_results": {"notes": ["Spin–orbit coupling doesn't change the gap in r²SCAN on this structure, and so is taken not to change HSE06's.", "The remaining notes are on the crystal's structure and ground state.", "Its volume ends 7% smaller than in the measured structure from which it began. The calculation leaves out thermal and zero-point expansion."]}, "run_times": {"this_property": ["HSE06 single point with band energies (52 atoms, 18 k-points, bands at 7 k-points): 18 s on 16 vCPUs (AMD EPYC).", "r²SCAN single point, 2 runs (52 atoms): 7 s (3×3×3 k-mesh) and 27 s (100 k-points) on 16 vCPUs (Intel Xeon).", "r²SCAN single point with band energies, 2 runs (52 atoms, 3×3×3 k-mesh): 19 s (bands at 46 k-points) and 80 s (bands at 120 k-points) on 16 vCPUs (Intel Xeon).", "r²SCAN+SOC single point with band energies (52 atoms, 3×3×3 k-mesh, with a search for the band edges over many further k-points): 40 s on 16 vCPUs (Intel Xeon).", "Together these used 51 vCPU-minutes.", "Of these, the runs added for a study of the band edges with spin–orbit coupling (methods run: r²SCAN, r²SCAN+SOC) used 46 vCPU-minutes.", "A calculation may also rest on runs that weren't added for it."]}}